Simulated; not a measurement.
{"formula": "Au4Zn2Ga", "space_group": "Cmcm", "property": "electric field gradients and quadrupole couplings", "method": {"name": "r²SCAN", "program": "dft", "known_error": "In our tests on 74 crystals, 83 quadrupole couplings of various elements lay typically 10% from the measured ones, and within 25% four times in five, though small ones can be far off."}, "notes": ["Spin–orbit coupling is left out, which can move the gradients at and beside Au. In our tests it moved some heavy elements' by next to nothing, and Bi's in Bi₂Se₃ by over half.", "The remaining notes are on the crystal's structure and ground state.", "The crystal's structure is within 0.1 Å of space group P6_3/mmc."], "caution": "Some of these results are doubtful; see the notes after them.", "values": {"sites": null}, "structure": {"cell": {"a": 4.435, "b": 7.595, "c": 13.939}, "sites": [["Au", "4a", 0, 0, 0], ["Au", "4c", 0, 0.3358, 0.25], ["Au", "8f", 0, 0.3301, 0.6331], ["Zn", "8f", 0, 0.335, 0.0594], ["Ga", "4c", 0, 0.0009, 0.25]], "relaxed_in": "r²SCAN", "starting_structure": "a calculated one from the Alexandria database"}, "ground_state": {"method": "r²SCAN", "program": "dft", "energy_above_hull_meV_per_atom": 64, "magnetic_order": "none"}, "notes_on_the_results": {"notes": ["The gradients are for atoms at rest. Vzz is the tensor's principal value of largest size, in 10²¹ V/m², and η its asymmetry. C_Q is the size of eQVzz/h, for ¹⁹⁷Au, which has spin 3/2 and Q = +547 mb (Stone, IAEA, INDC(NDS)-0833, 2021). A site's number counts its element's sites in the structure's order. None is given as a value, since a gradient at Au didn't settle.", "At Au1, Vzz = +7.93 at 66° to its shortest bond (to Zn) and η = 0.10, so ¹⁹⁷Au has C_Q = 105 MHz and its NQR line at 52.6 MHz.", "At Au2, Vzz = −1.50 along c (towards a neighbouring Zn) and η = 0.18, so ¹⁹⁷Au has C_Q = 19.9 MHz and its NQR line at 9.99 MHz. A coarser mesh of k-points changes it by 13%.", "The gradient at Au3 didn't settle, since its Vzz of about +1.24 changes by 0.31 on a coarser mesh of k-points.", "By Löwdin's projections, Au1's d orbitals hold 9.79 electrons, and dxy + dx²−y² − (dxz + dyz)/2 − dz² is −0.03, with z along the axis of Vzz; Au2's d orbitals hold 9.65 electrons, and dxy + dx²−y² − (dxz + dyz)/2 − dz² is −0.06, with z along the axis of Vzz. These counts move charge from anions to cations, so they compare only between sites with like neighbours, and to about 0.03 electron. A positive imbalance makes Vzz more positive, but uneven p orbitals, which aren't counted, often outweigh it.", "Vzz at other sites: Zn −1.08, Ga +12.7.", "At another element's site that isn't called unsure, a coarser mesh of k-points may change the gradient by up to a quarter, or by 0.04 × 10²¹ V/m² where it is small."]}, "run_times": {"this_property": ["r²SCAN single point with electric field gradients, 2 runs (14 atoms, 800 eV cutoff): 55 s (432 k-points) and 89 s (810 k-points) on 16 vCPUs (Intel Xeon).", "r²SCAN single point (14 atoms, 432 k-points): 26 s on 16 vCPUs (Intel Xeon).", "Together these used 45 vCPU-minutes."]}}